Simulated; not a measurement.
{"formula": "MoSeS", "space_group": "P6_3mc", "property": "point defect", "of": {"defect": "F on Se's site"}, "method": {"name": "r²SCAN+rVV10 supercell at one k-point, searched from several starting structures in PBEsol, corrected for its size, and set against HSE06's band edges", "program": "VASP 6.6.1, with our DFT code for the band edges and the permittivity, and pydefect 0.10.1 for the correction", "known_error": "Twenty donors' levels were 0.15 eV from measured ones on average, but the seven deeper than 0.1 eV were 0.4 off and the worst 1.4; formation energies were 0.5 eV off for Schottky and Frenkel pairs, nearly all in halides, and a like calculation of neutral oxygen vacancies was 0.8 eV off."}, "notes": ["Charges from +1 to −1 were calculated, in a supercell of 54 atoms whose images lie 9.7 Å apart. There, at one mean-value k-point, away from Γ, VASP relaxed nine defect structures with PBEsol, and then, with r²SCAN+rVV10, the best at each charge that the defect held. A relaxation stops, often at its first step in the second functional, once it is predicted to gain under 4 meV more in the first or 8 meV in the second, and that gain is counted. One that runs out of steps may have up to 50 meV left. The size correction (after Kumagai and Oba) uses a static permittivity of 6.4 to 15.8 by axis.", "F₂ is taken as no richer than at 1000 K and 1 bar, and all else is at 0 K."], "caution": "Some of these results are doubtful; see the notes after them.", "structure": {"cell": {"a": 3.238, "c": 12.733}, "sites": [["Mo", "2b", "1/3", "2/3", 0], ["Se", "2b", "1/3", "2/3", 0.367], ["S", "2b", "1/3", "2/3", 0.6195]], "relaxed_in": "r²SCAN+rVV10", "starting_structure": "a calculated one from the Open Quantum Materials Database"}, "values": {"host_band_gap_eV": 1.36, "stable_charges": [1, 0, -1], "transition_levels": [{"charges": "+1/0", "above_valence_band_eV": 0.54, "below_conduction_band_eV": 0.82}, {"charges": "0/-1", "above_valence_band_eV": 1.32, "below_conduction_band_eV": 0.04}], "formation_energy_with_fermi_level_at_valence_band_top_eV": {"+1": 0.83, "0": 1.37, "-1": 2.69}, "formation_energy_with_fermi_level_in_mid_gap_eV": 1.37, "growth_for_these_energies": {"favours_the_defect": "most", "chemical_potentials_from_elements_at_0_K_eV": {"F": -3.47, "Se": -1.13}, "in_equilibrium_with": ["the phases into which the crystal would decompose, in its place", "elemental Mo", "solid MoS₂ from the Materials Project", "solid MoF₃ from the Materials Project"]}, "unpaired_electrons": {"+1": 0, "0": 1, "-1": 0}, "capture_of_a_carrier": {"charge_before": 1, "captures": "electron", "zero_phonon_line_eV": 0.82, "relaxation_energy_eV": 0.31, "mean_phonon_energy_meV": 27, "huang_rhys_factor": 11.4, "classical_barrier_to_nonradiative_capture_eV": 0.21, "emission_peak_if_radiative_eV": 0.51, "emission_width_at_300_K_eV": 0.31}}, "ground_state": {"method": "r²SCAN+rVV10", "program": "our DFT code", "energy_above_hull_meV_per_atom": 6, "magnetic_order": "none"}, "notes_on_the_results": {"notes": ["Aligned by the mean electrostatic potential, HSE06's valence-band top lies 0.24 eV below r²SCAN+rVV10's, and its conduction-band bottom 0.19 eV above r²SCAN+rVV10's, whose gap is 0.93 eV with the supercell's settings. Unless it is said below, a deep level stays put while those edges move, so its depth changes by that edge's shift.", "At a charge of +1, it has 3 Mo at 2.21 Å, where Se had 3 Mo at 2.52 Å, and lies 0.4 Å off the site. At a charge of 0, with one unpaired electron and 75% of the atoms' spin on one Mo, it has 3 Mo at 2.15 to 2.67 Å, where Se had 3 Mo at 2.52 Å, and lies 0.5 Å off the site. At a charge of −1, it has 2 Mo at 2.14 to 2.17 Å, where Se had 3 Mo at 2.52 Å (of which 1 Mo is now 2.91 Å away), and lies 0.5 Å off the site.", "These energies put the crystal 6 meV per atom above its competing phases of other formulas, which is within the functional's error, so it is taken as level with them, which narrows the chemical potentials' range or fixes them.", "At a charge of +1 the defect can capture an electron from the conduction-band bottom, which frees 0.82 eV. The atoms then move, by 2.8 amu^½ Å in mass-weighted distance, and give 0.31 eV to phonons, so the emission peaks at 0.51 eV. By the forces that set off that motion, the phonons' mean energy is 27 meV, and so the Huang–Rhys factor is 11. That makes the band 0.22 eV wide at half its height in the cold, and 0.31 eV at 300 K. The two states' parabolas cross 0.21 eV up, which is the classical barrier to capture without light. Any error in HSE06's gap passes into these energies. Stiff modes rule the phonons' mean energy, so the Huang–Rhys factor is a lower bound. In our tests in GaN, this method's emission peaks were 0.15 to 0.9 eV too low.", "The level (0/−1) lies inside r²SCAN's own conduction band, and would leave the gap if it moved with that edge to HSE06's. The level (0/−1) lies so near the conduction-band bottom that the charge −1 may not be stable. Only the nearest neighbours are listed, so longer bonds may be left out.", "The remaining notes are on the crystal's structure and ground state.", "At its size, the gap in r²SCAN+rVV10 is typically 20 to 40% too narrow, by our tests, and can be under half the real one."]}, "run_times": {"this_property": ["Our DFT code, r²SCAN single point, 2 runs (6 atoms): 5 s (98 k-points) and 7 s (432 k-points) on 4 vCPUs (AMD EPYC).", "Our DFT code, r²SCAN single point with band energies, 4 runs (6 atoms): from 6 s (243 k-points, bands at 4 k-points) to 13 s (300 k-points, bands at 124 k-points) on 4 vCPUs (AMD EPYC), summing to 35 s.", "Our DFT code, HSE06 single point with band energies (6 atoms, 243 k-points, bands at 1 k-point): 30 s on 16 vCPUs (AMD EPYC).", "Our DFT code, HSE06 single point (6 atoms, 243 k-points): 23 s on 16 vCPUs (AMD EPYC).", "Our DFT code, r²SCAN DFPT Γ-point phonons, permittivity and Born charges with their ground state (6 atoms, 243 k-points, further k-points of its own for the field's response): 23 s on 16 vCPUs (AMD EPYC).", "pydefect, finite-size charge corrections, 9 runs: 2 to 3 s each on 4 vCPUs (AMD EPYC), summing to 22 s.", "Its runs, timed or not, include those on the perfect crystal, and any on an element, but not those behind its hull of competing phases."]}}